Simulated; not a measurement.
{"formula": "CsOH", "space_group": "Pnma", "property": "phonon spectrum", "method": {"name": "harmonic phonons by finite displacements in r²SCAN", "program": "The DFT code for the forces and phonopy 4.13 for the interpolation, with our own scripts for the force constants and sums", "known_error": "In our tests of r²SCAN on insulators without moments, the highest optical frequency at Γ, without any longitudinal shift, was typically 1.3% from the measured one (91 crystals) and the entropy at 298 K 1.2% (62), with nine in ten within about 6 and 4%, but one soft polar mode was 30% too low."}, "notes": ["The force constants are from frozen waves at 10 distinct wavevectors, on a superlattice that is at least 12 Å across.", "The LO–TO splitting is from Born charges and ε∞ found by perturbation theory with r²SCAN.", "The optical frequencies at Γ are without the shift of the longitudinal modes.", "The sums over the modes are given whether or not the crystal survives to each temperature, and leave out anharmonicity and thermal expansion.", "An instability between the calculated wavevectors could be missed, as could a weak one to a uniform strain.", "The Debye temperature is that of a Debye spectrum with the same mean frequency, and can lie far from the usual one, which rests on the sound waves.", "Wavevectors q are in the reciprocal axes of the conventional cell.", "The remaining notes are on the crystal's structure and ground state.", "The gap in r²SCAN is typically 20 to 30% too narrow, by our tests."], "caution": "Some of these results are doubtful; see the notes after them.", "values": {"has_imaginary_modes": false, "highest_frequency_cm-1": 3631, "optical_frequencies_at_gamma_cm-1": [35, 38, 42, 50, 54, 64, 64, 69, 84, 88, 92, 115, 115, 116, 118, 121, 160, 183, 183, 198, 202, 676, 678, 756, 756, 792, 794, 899, 902, 3596, 3596, 3625, 3630], "highest_longitudinal_frequency_at_gamma_cm-1": 3631, "frequencies_at_zone_boundary_cm-1": {"q = (0, 0, 1/2)": [19, 19, 25, 25, 39, 39, 49, 49, 60, 60, 80, 80, 90, 90, 116, 116, 117, 117, 172, 172, 184, 184, 224, 224, 678, 678, 756, 756, 794, 794, 904, 904, 3596, 3596, 3631, 3631], "q = (1/2, 0, 0)": [38, 38, 49, 49, 51, 51, 59, 59, 72, 72, 82, 82, 116, 116, 120, 120, 121, 121, 137, 137, 223, 223, 243, 243, 771, 771, 772, 772, 776, 776, 787, 787, 3613, 3613, 3614, 3614], "q = (0, 1/2, 0)": [42, 42, 47, 47, 57, 57, 62, 62, 63, 63, 81, 81, 123, 123, 131, 131, 163, 163, 165, 165, 197, 197, 221, 221, 674, 674, 756, 756, 813, 813, 872, 872, 3596, 3596, 3623, 3623], "q = (1/2, 0, 1/2)": [44, 44, 48, 48, 49, 49, 51, 51, 74, 74, 84, 84, 117, 117, 119, 119, 120, 120, 136, 136, 229, 229, 239, 239, 771, 771, 771, 771, 779, 779, 784, 784, 3613, 3613, 3613, 3613], "q = (0, 1/2, 1/2)": [44, 44, 47, 47, 56, 56, 58, 58, 65, 65, 81, 81, 120, 120, 131, 131, 159, 159, 173, 173, 196, 196, 221, 221, 674, 674, 756, 756, 812, 812, 872, 872, 3595, 3595, 3623, 3623], "q = (1/2, 1/2, 0)": [46, 46, 46, 46, 61, 61, 61, 61, 73, 73, 73, 73, 112, 112, 112, 112, 134, 134, 134, 134, 184, 184, 184, 184, 774, 774, 774, 774, 797, 797, 797, 797, 3613, 3613, 3613, 3613], "q = (1/2, 1/2, 1/2)": [48, 48, 48, 48, 59, 59, 59, 59, 74, 74, 74, 74, 113, 113, 113, 113, 133, 133, 133, 133, 183, 183, 183, 183, 774, 774, 774, 774, 797, 797, 797, 797, 3612, 3612, 3612, 3612]}, "dispersion_cm-1": {"(ζ, 0, 0)": {"ζ = 0": [0, 0, 0, 35, 38, 42, 50, 54, 64, 64, 69, 84, 88, 92, 115, 116, 118, 121, 160, 183, 183, 198, 199, 237, 676, 693, 756, 756, 792, 794, 899, 902, 3596, 3604, 3625, 3630], "ζ = 1/4*": [29, 34, 37, 42, 44, 44, 46, 56, 69, 72, 80, 81, 99, 108, 116, 119, 120, 120, 136, 156, 205, 217, 234, 235, 707, 717, 757, 760, 783, 790, 861, 864, 3602, 3607, 3622, 3624], "ζ = 1/2": [38, 38, 49, 49, 51, 51, 59, 59, 72, 72, 82, 82, 116, 116, 120, 120, 121, 121, 137, 137, 223, 223, 243, 243, 771, 771, 772, 772, 776, 776, 787, 787, 3613, 3613, 3614, 3614]}, "(0, ζ, 0)": {"ζ = 0": [0, 0, 0, 35, 38, 42, 50, 54, 64, 64, 69, 84, 88, 92, 115, 115, 116, 121, 160, 183, 183, 198, 202, 242, 676, 678, 756, 756, 794, 812, 899, 902, 3596, 3596, 3625, 3630], "ζ = 1/4*": [14, 32, 45, 49, 51, 52, 55, 60, 63, 64, 75, 79, 117, 118, 122, 124, 128, 146, 162, 172, 188, 192, 211, 232, 675, 675, 757, 757, 805, 815, 885, 886, 3596, 3596, 3624, 3626], "ζ = 1/2": [42, 42, 47, 47, 57, 57, 62, 62, 63, 63, 81, 81, 123, 123, 131, 131, 163, 163, 165, 165, 197, 197, 221, 221, 674, 674, 756, 756, 813, 813, 872, 872, 3596, 3596, 3623, 3623]}, "(0, 0, ζ)": {"ζ = 0": [0, 0, 0, 35, 38, 42, 50, 54, 64, 64, 69, 84, 88, 92, 115, 115, 116, 118, 160, 183, 183, 198, 202, 234, 676, 678, 756, 756, 792, 794, 902, 905, 3596, 3596, 3630, 3631], "ζ = 1/4*": [9, 13, 20, 27, 35, 44, 53, 54, 55, 63, 75, 83, 89, 91, 115, 116, 116, 118, 163, 181, 183, 188, 214, 231, 677, 678, 756, 756, 792, 794, 903, 905, 3596, 3596, 3630, 3631], "ζ = 1/2": [19, 19, 25, 25, 39, 39, 49, 49, 60, 60, 80, 80, 90, 90, 116, 116, 117, 117, 172, 172, 184, 184, 224, 224, 678, 678, 756, 756, 794, 794, 904, 904, 3596, 3596, 3631, 3631]}}, "density_of_states": {"bin_width_cm-1": 200, "percent_of_modes": [60, 7, 0, 15, 8, 0, 0, 0, 0, 0, 0, 0, 0, 0, 0, 0, 0, 2, 9]}, "mean_frequency_cm-1": 645, "mean_frequency_by_element_cm-1": {"Cs": 61, "O": 227, "H": 1649}, "debye_temperature_of_the_mean_frequency_K": 1238, "widest_gap_cm-1": 2690, "branch_groups": [{"branches": 24, "range_cm-1": [0, 244], "kinetic_energy_percent": {"Cs": 50, "O": 49}}, {"branches": 8, "range_cm-1": [674, 905], "kinetic_energy_percent": {"H": 99}}, {"branches": 4, "range_cm-1": [3595, 3631], "kinetic_energy_percent": {"H": 94}}], "zero_point_energy_meV_per_atom": 120.0, "vibrational_free_energy_meV_per_atom": {"50 K": 119, "100 K": 113, "200 K": 93, "298 K": 64, "600 K": -57, "1000 K": -268}, "vibrational_entropy_J_per_K_mol_atoms": {"50 K": 6.4, "100 K": 14.2, "200 K": 24.5, "298 K": 31.4, "600 K": 45.1, "1000 K": 56.0}, "isochoric_heat_capacity_J_per_K_mol_atoms": {"50 K": 8.9, "100 K": 13.4, "200 K": 16.3, "298 K": 18.1, "600 K": 20.7, "1000 K": 22.0}, "isochoric_specific_heat_at_298_K_J_per_g_K": 0.362, "mean_on_site_force_constant_N_per_m": {"Cs": 36, "O": 279, "H": 266}, "rms_displacement_along_one_axis_at_298_K_Å": null, "rms_displacement_along_one_axis_at_0_K_Å": null, "rms_displacement_by_axis_at_298_K_Å": null}, "measured": ["Measured on CsOH (Cmcm): heat capacity 16.22 cal/(mol K) (298 K).", "Measured on CsOH (Cmcm): heat capacity 69.9 J/(mol K) (single crystal, 298 K).", "Measured on CsOH (Cmcm): heat capacity 69.93 J/(mol K) (298.15 K, adiabatic calorimetry).", "Measured on CsOH (α): standard entropy 98.7 J/(mol K) (298 K)."], "structure": {"cell": {"a": 4.502, "b": 4.332, "c": 11.414}, "sites": [["Cs", "4c", 0.2466, 0.25, 0.1117], ["O", "4c", 0.222, 0.25, 0.844], ["H", "4c", 0.377, 0.25, 0.7849]], "relaxed_in": "r²SCAN", "starting_structure": "a calculated one from the Materials Cloud three-dimensional crystals database, as copied in the data set Massive Atomic Diversity"}, "ground_state": {"method": "r²SCAN", "program": "dft", "energy_above_hull_meV_per_atom": 0, "magnetic_order": "none"}, "notes_on_the_results": {"notes": ["No mode is imaginary at the wavevectors that were calculated. Between them the interpolation dips to 5i cm⁻¹ in a few modes, which is probably its own error. Calculated directly at q = (0, 1/8, 0), where it gave 5i, the lowest mode is 12 cm⁻¹.", "The zone's boundary is listed only where a wave doubles the cell. The softest mode there has 88% of its kinetic energy on Cs and 12% on O, and moves the atoms mostly along b.", "The displacements are unsettled and may be far off, and the sums at 50 to 200 K are less sure than the rest, since they rest on the longest waves, which the interpolation makes too soft.", "The dispersion's lines are in the reciprocal axes of the conventional cell, and run from Γ up to the wave that doubles the primitive cell. A point with * is interpolated, which is least sure for the lowest branches, and can make a real mode imaginary. At ζ = 0 the longitudinal modes have their shift for that direction. Here the interpolation may well make the lowest modes too soft."]}, "run_times": {"this_property": ["r²SCAN single point, 14 runs (12 atoms): from 11 s to 15 s (both of those: 64 k-points) on 4 vCPUs (AMD EPYC), summing to 3.0 min.", "r²SCAN single point, 61 runs: from 4 s (24 atoms, 32 k-points) to 34 s (96 atoms, 10 k-points) on 16 vCPUs (AMD EPYC), summing to 12 min.", "r²SCAN DFPT permittivity and Born charges with their ground state (12 atoms, 48 k-points, further k-points of its own for the field's response): 9 s on 16 vCPUs (AMD EPYC).", "phonopy, phonon spectrum and thermal properties from given force constants (12 atoms): 3 s on 4 vCPUs (AMD EPYC).", "phonopy, phonon density of states from given force constants (12 atoms): 2 s on 4 vCPUs (AMD EPYC).", "phonopy, phonon dispersion from given force constants (12 atoms): 1 s on 4 vCPUs (AMD EPYC).", "Together these used 3.5 vCPU-hours."]}}